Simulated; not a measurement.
{"formula": "Y8CuGe5", "space_group": "I-4", "property": "relaxed structure and formation energy", "method": {"name": "r²SCAN", "program": "dft", "known_error": "On alloys and other crystals with few anions or none in our tests, it missed measured formation enthalpies by 0.05 eV per atom and volumes by 1.5% on average. Its competing phases and elements may have used any of our builds. Put on one zero, their energies agreed within 0.13 meV per atom in nine of ten, but about one magnetic run in fifty ended in another state."}, "notes": ["A learned potential took the relaxation's first steps, and DFT finished it. No distortion of lower symmetry was looked for, except any that an order of spins or orbitals brings, so the crystal may be unstable against one.", "The hull is built from a list of measured and predicted phases of these elements, in the same method. Most of those were relaxed by a learned potential and then loosely by DFT, which in a few left the potential's cell as it was.", "In our tests the cohesive energies of 22 transition metals missed by 0.4 eV per atom on average, and a compound carries its elements' errors in proportion.", "The states at the Fermi level are averaged over about 0.1 eV.", "A label such as Y1 counts that element's sites, in the structure's order.", "The formation energy is relative to hcp Y (ferromagnetic in r²SCAN, unlike the real metal; the moments lower that metal by about 40 meV per Y atom), fcc Cu and diamond Ge.", "Our list of phases has no other structure of this formula, so none was compared."], "caution": "Some of these results are doubtful; see the notes after them.", "values": {"formation_energy_eV_per_atom": -0.828, "energy_above_hull_meV_per_atom": 61, "cohesive_energy_eV_per_atom": 4.85, "band_gap_eV": 0.0, "states_at_fermi_level_per_eV_per_atom": 0.43, "unenhanced_sommerfeld_coefficient_mJ_per_K2_per_mol_of_atoms": 1.01, "density_g_per_cm3": 5.5, "volume_Å3_per_atom": 24.52, "magnetic_order": "ferromagnetic", "kind_of_order_is_decided_in_this_method": false, "net_moment_μB_per_formula_unit": 0.84, "dimensions_of_bonding": 3, "is_polar": false, "nearest_neighbours_Å": {"Y–Cu": 2.85, "Y–Ge": 2.87}, "neighbours": {"Y1": "1 Cu at 2.85 Å, 5 Ge at 2.87 to 3.26 Å and 3 Y (1 at 3.42, 1 at 3.46 and 1 at 3.49 Å)", "Y2": "5 Ge at 2.88 to 3.22 Å, 1 Cu at 3.30 Å and 3 Y (1 at 3.42 and 2 at 3.49 Å)", "Cu": "8 Y (4 at 2.85 and 4 at 3.30 Å)", "Ge1": "8 Y (4 at 2.88 and 4 at 3.24 Å)", "Ge2": "8 Y at 2.87 to 3.26 Å"}, "lowest_mixture_of_other_formulas": [{"formula": "Y5Ge3", "space_group": "P6_3/mcm", "share_of_atoms": 0.476, "formation_energy_eV_per_atom": -0.927, "structure_is_from": "the Materials Project"}, {"formula": "Y4Ge3", "space_group": "I-43d", "share_of_atoms": 0.417, "formation_energy_eV_per_atom": -1.013, "structure_is_by_analogy": true}, {"formula": "YCu2", "space_group": "Imma", "share_of_atoms": 0.107, "formation_energy_eV_per_atom": -0.244, "structure_is_from": "the Materials Project"}], "energy_above_that_mixture_meV_per_atom": 61}, "structure": {"cell": {"a": 8.78, "c": 8.906}, "sites": [["Y", "8g", 0.064, 0.3135, 0.943], ["Y", "8g", 0.0691, 0.1864, 0.3142], ["Cu", "2a", 0, 0, 0], ["Ge", "2c", 0, 0.5, 0.25], ["Ge", "8g", 0.1269, 0.2505, 0.627]], "relaxed_in": "r²SCAN", "before_relaxation": {"source": "a guess, made by putting other elements into a known structure and scaling its cell", "space_group": "I-4", "cell": {"a": 8.823, "c": 8.932}, "sites": [["Y", "8g", 0.0693, 0.3213, 0.9429], ["Y", "8g", 0.0722, 0.1849, 0.3128], ["Cu", "2a", 0, 0, 0], ["Ge", "2c", 0, 0.5, 0.25], ["Ge", "8g", 0.1245, 0.2499, 0.6267]]}}, "notes_on_the_results": {"notes": ["The magnetic order is undecided, since no order with opposed spins was tried. DFT often gives a metal weak moments that the real one lacks, so this one's may not be real."]}, "run_times": {"relaxation_and_ground_state": ["The learned potential PET-MAD, first guess at the structure, which DFT may not use (14 atoms): 9 s on 4 vCPUs (AMD EPYC).", "r²SCAN single point, 4 runs (14 atoms): from 22 s (3×3×3 k-mesh, spin-polarised) to 45 s (96 k-points, light settings) on 4 vCPUs, summing to 2.1 min.", "r²SCAN single point, 2 runs (14 atoms, 256 k-points): 13 s and 48 s (spin-polarised) on 16 vCPUs (AMD EPYC).", "r²SCAN relaxation (14 atoms, 108 k-points, spin-polarised, 4 steps): 33 s on 16 vCPUs (AMD EPYC).", "r²SCAN single point with band energies (14 atoms, 256 k-points, bands at 128 k-points, spin-polarised): 72 s on 16 vCPUs (AMD EPYC).", "Together these used 53 vCPU-minutes."]}}